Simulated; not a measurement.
{"title": "Ligand exchange on a hydrogen-ended face, on Si(100)-(2×1), with one H on each dimer atom: InMe₃ binds at Si–H and loses Me as CH₄", "sort": "ligand exchange on a hydrogen-ended face", "process": "Steps of this sort occur in a precursor's half-cycle of atomic layer deposition. These molecules and this surface are one of many combinations that were calculated for comparison, and need not be a working process.", "equation": "Si–H* + InMe₃ → Si–InMe₂* + CH₄", "notation": "A star marks what is bound to the surface. Me is methyl.", "surface": "Si(100)-(2×1), with one H on each dimer atom", "molecules": ["InMe₃, trimethylindium (TMIn)", "CH₄, methane"], "series": [{"series": "on several surfaces: InMe₃ binds at X–H and loses Me as CH₄", "what_changes": "the surface", "here": "Si(100)-(2×1), with one H on each dimer atom"}, {"series": "on Si(100)-(2×1), with one H on each dimer atom: MMe₃ binds at Si–H and loses Me as CH₄", "what_changes": "the central atom M", "here": "In"}, {"series": "on Si(100)-(2×1), with one H on each dimer atom: InL₃ binds at Si–H and loses L as HL", "what_changes": "the ligand L", "here": "Me"}, {"series": "on Si(100)-(2×1), with one H on each dimer atom: a precursor of In binds at Si–H and loses Me as CH₄", "what_changes": "the rest of the precursor", "here": "InMe₃"}], "method": {"slab": "The slab was cut from the bulk crystal, with 7 atomic layers and an H-capped back. The lowest 2 layers and their H are held. The cell has r²SCAN+rVV10's own lattice constants. This is the flat monohydride, whereas a wafer that was last cleaned in HF is rougher and richer in H. For this record DFT relaxed all but the 32 held atoms of the slab's 80 (Si₅₆H₂₄), in a periodic cell of 10.87 by 10.87 Å at 90° (1.18 nm²) that is 27.5 Å high.", "dft": "Plane-wave PAW DFT in our DFT code, with a cutoff of 510 eV (around which the plane waves fade out), a 2×2 mesh of k-points shifted from Γ by 0.5 and 0.5 of a step, Gaussian smearing of 0.01 eV and a dipole correction. Each gas is one molecule in a box, at the same cutoff. Structures were converged on r²SCAN+rVV10's own forces, to 0.03 eV/Å unless a doubt says otherwise, by our optimiser, in which a learned potential only chooses the next point. Each energy is then a single point with a search for lower electronic states, magnetic ones included. The values in HSE06-D3(BJ), rev-vdW-DF2, RPBE and ωB97M-V are such single points on r²SCAN+rVV10's structures, and not those methods' own minima or saddles. RPBE has no dispersion term, so can put a state that dispersion binds, as it does a large adsorbed molecule, far too high.", "search": "Paths were searched with the potential PET-MAD (PET-MAD-S 1.6, learned from r²SCAN without spin), with D3(BJ) added. From 2 choices of reacting atoms it relaxed 224 poses with the bonds half made, tried to climb from 32 of them to saddles, and drove the bonds from 20 other starts, and found 20 paths, repeats included. A second learned potential made 154 further searches for saddles and relaxed 200 poses of the adsorbed gas. 3 of the lowest paths were then tried in DFT. The record gives one that runs downhill from the gas if there is one, and otherwise the lowest, preferring those without side reactions. Each saddle has a negative curvature in DFT, and was followed down on both sides. A lower path, or another reaction altogether, may exist. Any barrier between the gas and the path's start wasn't searched for in DFT.", "clusters": "A value “on a cluster” is the slab's in ωB97M-V, plus the named method's less ωB97M-V's on C3H19InSi4, which is cut from each structure around the reacting atoms, with H on its 8 cut bonds. A gas is its own cluster. Those runs are our DFT code's, all-electron and scalar-relativistic, with the functionals in x2c-TZVPPall with added diffuse functions, and with no counterpoise correction. CCSD(T) is on restricted Hartree–Fock orbitals, with a frozen core and frozen natural orbitals, in x2c-TZVPPall, and MP2 adds the step to x2c-QZVPPall with diffuse functions, without extrapolating. Whatever the cluster leaves out, such as most of a molecule's binding by dispersion, stays the hybrid's. As a test of the cut, the change from r²SCAN+rVV10 to ωB97M-V in the barrier differs by 0.01 eV between cluster and slab, or 1% of that value.", "zero_point_terms": "They are harmonic, from the vibrations of 19 atoms at and around the reacting bonds, with all the others held. Each is for r²SCAN+rVV10's own states, and needn't suit a method whose value is between others.", "warnings": "The optimiser's points go through the program's interface for dynamics, which can warn of a trajectory's energy whenever the search jumps to an unrelated structure. A real change of electronic state at a given structure shows against its single point, and is then listed as a doubt."}, "known_errors": ["This sort of step hasn't been checked against measurements. Where 17 of our saddles' energies from the gas were set against experiments, mostly for small molecules on silicon and metals, r²SCAN+rVV10 was off by 0.38 eV on average (70% of their mean size), and too low in 16. On the same structures the error was 0.30 eV (55%) in rev-vdW-DF2, 0.28 eV (51%) in RPBE.", "In 97 random steps of this kind, searched with one potential, a second search with twice the tries found a path more than 0.1 eV lower, or one with no barrier, in 16, where barriers averaged 0.9 eV. Three slower ones hadn't ended, and neither search can find a mechanism that wasn't among its routes.", "On our structures, mostly of non-metals, VASP's single points repeated 133 of r²SCAN+rVV10's barriers to 0.008 eV on average (1% of their mean size), and 159 reaction energies to 0.012 eV (1%). A finer k-mesh moved such values by under 0.01 eV on average (under 1%), and by 0.17 eV at most.", "Energies are electronic ones, extrapolated to no smearing, with no zero-point, thermal or entropy terms and no spin–orbit coupling. They hold for this slab and coverage, and the slab's size wasn't varied for this case."], "reacting_bonds": {"site_and_mechanism": "at a SiH bonded to three Si, with that group's own hydrogen", "bonds_to_form": ["H79–C86", "In81–Si55"], "bonds_to_break": ["Si55–H79", "In81–C86"]}, "outcome": "One saddle was found on the path.", "values": [{"quantity": "barrier", "definition": "The energy of the saddle less that of the path's start.", "eV": {"r²SCAN+rVV10": 1.02, "CCSD(T) on a cluster": 1.32, "HSE06-D3(BJ)": 1.07, "rev-vdW-DF2": 1.0, "RPBE": 1.16, "ωB97M-V": 1.37}, "agreement": "The slab's 4 methods with dispersion span 0.37 eV, or 36% of r²SCAN+rVV10's value.", "zero_point_term_to_add_eV": {"r²SCAN+rVV10": -0.03}}, {"quantity": "saddle's energy from the gas", "definition": "The energy of the saddle less that of the reactants apart. It's negative where the saddle lies below the gas's level.", "eV": {"r²SCAN+rVV10": 0.54, "CCSD(T) on a cluster": 0.78, "HSE06-D3(BJ)": 0.48, "rev-vdW-DF2": 0.56, "RPBE": 1.43, "ωB97M-V": 0.84}, "agreement": "The slab's 4 methods with dispersion agree on the sign, and span 0.36 eV, or 67% of r²SCAN+rVV10's value. RPBE, without dispersion, has the same sign as r²SCAN+rVV10.", "zero_point_term_to_add_eV": {"r²SCAN+rVV10": 0.01}}, {"quantity": "reverse barrier", "definition": "The energy of the saddle less that of the path's end.", "eV": {"r²SCAN+rVV10": 1.96, "CCSD(T) on a cluster": 2.2, "HSE06-D3(BJ)": 2.05, "rev-vdW-DF2": 1.9, "RPBE": 2.1, "ωB97M-V": 2.23}, "agreement": "The slab's 4 methods with dispersion span 0.33 eV, or 17% of r²SCAN+rVV10's value.", "zero_point_term_to_add_eV": {"r²SCAN+rVV10": -0.13}}, {"quantity": "largest rise", "definition": "Each method's own largest rise from one state to a later one, between the reactants and the products, among the states that it calculated. In r²SCAN+rVV10 it's from the path's start to the saddle.", "eV": {"r²SCAN+rVV10": 1.02, "CCSD(T) on a cluster": 1.32, "HSE06-D3(BJ)": 1.07, "rev-vdW-DF2": 1.0, "RPBE": 1.43, "ωB97M-V": 1.37}, "agreement": "The slab's 4 methods with dispersion span 0.37 eV, or 36% of r²SCAN+rVV10's value.", "zero_point_term_to_add_eV": {"r²SCAN+rVV10": -0.03}}, {"quantity": "adsorption energy", "definition": "The energy of the path's start less that of the reactants apart. It's negative where the gas binds, before it reacts. Only places near the reacting sites were searched.", "eV": {"r²SCAN+rVV10": -0.48, "CCSD(T) on a cluster": -0.54, "HSE06-D3(BJ)": -0.6, "rev-vdW-DF2": -0.44, "RPBE": 0.27, "ωB97M-V": -0.52}, "agreement": "The slab's 4 methods with dispersion agree on the sign, and span 0.16 eV, or 33% of r²SCAN+rVV10's value. RPBE, without dispersion, has the opposite sign to r²SCAN+rVV10.", "zero_point_term_to_add_eV": {"r²SCAN+rVV10": 0.03}}, {"quantity": "reaction energy", "definition": "The energy of the products apart less that of the reactants apart. It's negative where the step releases energy. The surface after was relaxed from this path's end, and may not be in its lowest form.", "eV": {"r²SCAN+rVV10": -1.22, "CCSD(T) on a cluster": -1.21, "HSE06-D3(BJ)": -1.39, "rev-vdW-DF2": -1.2, "RPBE": -0.88, "ωB97M-V": -1.17}, "agreement": "The slab's 4 methods with dispersion agree on the sign, and span 0.22 eV, or 18% of r²SCAN+rVV10's value. RPBE, without dispersion, has the same sign as r²SCAN+rVV10.", "zero_point_term_to_add_eV": {"r²SCAN+rVV10": 0.09}}, {"quantity": "reaction energy before anything leaves", "definition": "The energy of the path's end less that of the reactants apart.", "eV": {"r²SCAN+rVV10": -1.42, "CCSD(T) on a cluster": -1.42, "HSE06-D3(BJ)": -1.58, "rev-vdW-DF2": -1.34, "RPBE": -0.66, "ωB97M-V": -1.38}, "agreement": "The slab's 4 methods with dispersion agree on the sign, and span 0.24 eV, or 17% of r²SCAN+rVV10's value. RPBE, without dispersion, has the same sign as r²SCAN+rVV10.", "zero_point_term_to_add_eV": {"r²SCAN+rVV10": 0.13}}, {"quantity": "desorption energy of what leaves", "definition": "The energy of the products apart less that of the path's end. It includes the surface's relaxation afterwards, and no barrier to it was searched for.", "eV": {"r²SCAN+rVV10": 0.2, "CCSD(T) on a cluster": 0.21, "HSE06-D3(BJ)": 0.19, "rev-vdW-DF2": 0.14, "RPBE": -0.21, "ωB97M-V": 0.22}, "agreement": "The slab's 4 methods with dispersion agree on the sign, and span 0.08 eV, or 40% of r²SCAN+rVV10's value. RPBE, without dispersion, has the opposite sign to r²SCAN+rVV10.", "zero_point_term_to_add_eV": {"r²SCAN+rVV10": -0.05}}], "rate_constants": {"about": "log₁₀ of rates in s⁻¹ over one saddle at one site, by harmonic transition-state theory. Each takes its method's energies, and r²SCAN+rVV10's quantum vibrations of the atoms that the zero-point terms cover, with those under 50 cm⁻¹ raised to that. The spread is that of the methods with dispersion. It isn't the whole error, since tunnelling, other paths, anharmonic motion and the other atoms' entropy are left out. None is given where a barrier is too low for the theory, or from a molecule that the method binds by under 3kT. They haven't been checked against measurements, and aren't rates of growth or etching.", "tables": [{"of": "From the gas over the saddle. It's for a free site and an ideal gas at 1 Torr, and holds while adsorbed molecules mostly desorb again. None is given where they would mostly fill the site.", "rates": [{"celsius": 100, "log10_per_second": {"r²SCAN+rVV10": -7.9, "CCSD(T) on a cluster": -11.1, "HSE06-D3(BJ)": -7.0, "rev-vdW-DF2": -8.2, "RPBE": -19.9, "ωB97M-V": -12.0}, "spread_in_decades": 5.0}, {"celsius": 200, "log10_per_second": {"r²SCAN+rVV10": -6.2, "CCSD(T) on a cluster": -8.8, "HSE06-D3(BJ)": -5.5, "rev-vdW-DF2": -6.4, "RPBE": -15.7, "ωB97M-V": -9.4}, "spread_in_decades": 3.9}, {"celsius": 300, "log10_per_second": {"r²SCAN+rVV10": -5.1, "CCSD(T) on a cluster": -7.2, "HSE06-D3(BJ)": -4.5, "rev-vdW-DF2": -5.3, "RPBE": -12.9, "ωB97M-V": -7.7}, "spread_in_decades": 3.2}, {"celsius": 400, "log10_per_second": {"r²SCAN+rVV10": -4.3, "CCSD(T) on a cluster": -6.1, "HSE06-D3(BJ)": -3.8, "rev-vdW-DF2": -4.4, "RPBE": -10.9, "ωB97M-V": -6.5}, "spread_in_decades": 2.7}]}, {"of": "From the path's start over the saddle. The molecule can desorb instead, so this doesn't rank gases by how readily they react.", "rates": [{"celsius": 100, "log10_per_second": {"r²SCAN+rVV10": -1.3, "CCSD(T) on a cluster": -5.2, "HSE06-D3(BJ)": -1.9, "rev-vdW-DF2": -1.0, "RPBE": null, "ωB97M-V": -5.9}, "spread_in_decades": 4.9}, {"celsius": 200, "log10_per_second": {"r²SCAN+rVV10": 1.6, "CCSD(T) on a cluster": -1.5, "HSE06-D3(BJ)": 1.1, "rev-vdW-DF2": 1.8, "RPBE": null, "ωB97M-V": -2.1}, "spread_in_decades": 3.9}, {"celsius": 300, "log10_per_second": {"r²SCAN+rVV10": 3.4, "CCSD(T) on a cluster": 0.9, "HSE06-D3(BJ)": 3.0, "rev-vdW-DF2": 3.7, "RPBE": null, "ωB97M-V": 0.4}, "spread_in_decades": 3.3}, {"celsius": 400, "log10_per_second": {"r²SCAN+rVV10": 4.8, "CCSD(T) on a cluster": 2.6, "HSE06-D3(BJ)": 4.4, "rev-vdW-DF2": 4.9, "RPBE": null, "ωB97M-V": 2.2}, "spread_in_decades": 2.7}]}, {"of": "Backwards from the path's end over the saddle. The molecule can desorb instead, so this doesn't rank gases by how readily they react.", "rates": [{"celsius": 100, "log10_per_second": {"r²SCAN+rVV10": -13.4, "CCSD(T) on a cluster": -16.6, "HSE06-D3(BJ)": -14.6, "rev-vdW-DF2": -12.6, "RPBE": null, "ωB97M-V": -17.0}, "spread_in_decades": 4.4}, {"celsius": 200, "log10_per_second": {"r²SCAN+rVV10": -8.2, "CCSD(T) on a cluster": -10.7, "HSE06-D3(BJ)": -9.2, "rev-vdW-DF2": null, "RPBE": null, "ωB97M-V": -11.1}}, {"celsius": 300, "log10_per_second": {"r²SCAN+rVV10": -4.9, "CCSD(T) on a cluster": -6.9, "HSE06-D3(BJ)": null, "rev-vdW-DF2": null, "RPBE": null, "ωB97M-V": -7.2}}]}]}, "notes": ["A separate search over sites and conformers found no product of this equation alone that lies more than 0.05 eV below this path's."], "states": {"about": "All of these are r²SCAN+rVV10's, unless a key names another method. An atom's number is its place in the cell, and a bonded neighbour is any atom within about 1.3 times the sum of the covalent radii, which at a saddle can be a mere contact. Energies count from the surface before the step, with any arriving gas far away. An imaginary wavenumber is from DFT's curvature along a direction that the optimiser's model gave, so its size is a lower limit. Stiff vibrations are the harmonic ones above 1300 cm⁻¹, of the atoms around the reacting bonds alone. Bader's charges are left out where their basins were doubtful, and on a slab with covalent bonds between like atoms, where their signs can mislead. Löwdin's are on another scale, and are too positive by the electrons that their orbitals miss, as their mean shows. A slab's gap and edges are those of the whole thin slab at its k-points, surface states and underside included, so they aren't the material's own. Those points omit Γ, so they can overstate even the slab's gap, and serve only to compare states. Where a molecule has no bound empty level, its LUMO is a state of its box. The dipole is the whole cell's, and is positive where its positive end is on top.", "in_order": [{"state": "the surface before the step", "is": "a minimum", "lengths_Å": {"Si55–H79": 1.49}, "stiff_vibrations_per_cm": [2155, 2161], "bonded_neighbours_Å": {"Si55": "H79 1.49, Si42 2.36, Si47 2.36, Si54 2.41", "H79": "Si55 1.49"}, "loewdin_charges_e": {"Si55": 0.15, "H79": -0.04, "mean of all atoms": 0.04}, "gap_eV": {"r²SCAN+rVV10": 1.69, "HSE06-D3(BJ)": 2.12}, "band_edges_from_the_vacuum_eV": {"r²SCAN+rVV10": {"highest_filled": -5.24, "lowest_empty": -3.56}, "HSE06-D3(BJ)": {"highest_filled": -5.49, "lowest_empty": -3.37}}, "dipole_e_Å": 0.04}, {"state": "the arriving gas", "is": "a molecule of InC₃H₉", "lengths_Å": {"In81–C86": 2.17}, "bonded_neighbours_Å": {"In81": "C82 2.17, C86 2.17, C90 2.17", "C86": "H87 1.09, H88 1.09, H89 1.09, In81 2.17"}, "loewdin_charges_e": {"In81": 1.01, "C86": -0.81, "mean of all atoms": 0.03}, "homo_lumo_gap_eV": {"r²SCAN+rVV10": 4.75, "HSE06-D3(BJ)": 5.39}}, {"state": "the path's start", "is": "a minimum", "energy_eV": -0.48, "lengths_Å": {"H79–C86": 3.03, "In81–Si55": 3.63, "Si55–H79": 1.51, "In81–C86": 2.17}, "bonded_neighbours_Å": {"Si55": "H79 1.51, Si47 2.35, Si42 2.35, Si54 2.40", "H79": "Si55 1.51", "In81": "C86 2.17, C90 2.17, C82 2.18", "C86": "H87 1.09, H89 1.09, H88 1.09, In81 2.17"}, "loewdin_charges_e": {"Si55": 0.19, "H79": -0.09, "In81": 0.91, "C86": -0.8, "mean of all atoms": 0.04}, "gap_eV": {"r²SCAN+rVV10": 1.68, "HSE06-D3(BJ)": 2.11}, "dipole_e_Å": -0.05}, {"state": "the saddle", "is": "a saddle", "energy_eV": 0.54, "lengths_Å": {"H79–C86": 1.6, "In81–Si55": 2.95, "Si55–H79": 1.82, "In81–C86": 2.4}, "angles_deg": {"Si55–H79–C86": 172, "In81–C86–H79": 54, "H79–Si55–In81": 40, "C86–In81–Si55": 79}, "imaginary_wavenumber_per_cm": 1179, "bonded_neighbours_Å": {"Si55": "H79 1.82, Si42 2.37, Si47 2.37, Si54 2.41, In81 2.95", "H79": "Si55 1.82, In81 1.94", "In81": "H79 1.94, C82 2.14, C90 2.14, C86 2.40, Si55 2.95", "C86": "H87 1.09, H89 1.09, H88 1.10, In81 2.40"}, "loewdin_charges_e": {"Si55": -0.07, "H79": 0.1, "In81": 0.87, "C86": -0.74, "mean of all atoms": 0.04}, "gap_eV": {"r²SCAN+rVV10": 1.69, "HSE06-D3(BJ)": 2.12}, "dipole_e_Å": 0.33}, {"state": "the path's end", "is": "a minimum", "energy_eV": -1.42, "lengths_Å": {"H79–C86": 1.09, "In81–Si55": 2.6, "Si55–H79": 3.6, "In81–C86": 3.12}, "bonded_neighbours_Å": {"Si55": "Si42 2.36, Si47 2.36, Si54 2.41, In81 2.60", "H79": "C86 1.09", "In81": "C90 2.16, C82 2.17, Si55 2.60", "C86": "H87 1.09, H89 1.09, H88 1.09, H79 1.09"}, "loewdin_charges_e": {"Si55": -0.11, "H79": 0.19, "In81": 0.76, "C86": -0.63, "mean of all atoms": 0.04}, "gap_eV": {"r²SCAN+rVV10": 1.69, "HSE06-D3(BJ)": 2.12}, "dipole_e_Å": 0.25}, {"state": "the surface after the step", "is": "a minimum", "lengths_Å": {"In81–Si55": 2.59}, "bonded_neighbours_Å": {"Si55": "Si42 2.36, Si47 2.36, Si54 2.41, In81 2.59", "In81": "C90 2.16, C82 2.17, Si55 2.59"}, "loewdin_charges_e": {"Si55": -0.12, "In81": 0.78, "mean of all atoms": 0.04}, "gap_eV": {"r²SCAN+rVV10": 1.69, "HSE06-D3(BJ)": 2.12}, "band_edges_from_the_vacuum_eV": {"r²SCAN+rVV10": {"highest_filled": -4.98, "lowest_empty": -3.29}, "HSE06-D3(BJ)": {"highest_filled": -5.23, "lowest_empty": -3.11}}, "dipole_e_Å": 0.21}, {"state": "the leaving gas", "is": "a molecule of CH₄", "lengths_Å": {"H79–C86": 1.09}, "bonded_neighbours_Å": {"H79": "C86 1.09", "C86": "H88 1.09, H79 1.09, H89 1.09, H87 1.09"}, "loewdin_charges_e": {"H79": 0.21, "C86": -0.65, "mean of all atoms": 0.04}, "homo_lumo_gap_eV": {"r²SCAN+rVV10": 9.74, "HSE06-D3(BJ)": 10.18}}]}, "structures": {"about": "Positions in Å of the reacting groups and the atoms that hold them, with the vacuum along +z. The slab is periodic in its plane, so two bonded atoms may be printed a cell apart. The minima and saddles are r²SCAN+rVV10's.", "the path's start": "Si42 6.86 9.43 13.74; Si47 9.60 12.17 13.70; Si54 10.38 8.65 14.94; Si55 8.68 10.36 14.89; H79 8.36 10.82 16.29; In81 7.27 10.50 18.23; C82 5.26 10.73 17.42; H83 5.32 10.79 16.32; H84 4.80 11.65 17.78; H85 4.61 9.88 17.67; C86 8.28 12.29 18.93; H87 9.36 12.14 18.98; H88 7.93 12.55 19.94; H89 8.06 13.13 18.28; C90 8.13 8.52 18.54; H91 7.64 8.03 19.38; H92 7.98 7.89 17.66; H93 9.19 8.59 18.74", "the saddle": "Si42 6.89 9.45 13.73; Si47 9.57 12.14 13.73; Si54 10.36 8.67 14.94; Si55 8.65 10.37 15.02; H79 8.55 11.27 16.60; In81 7.38 10.15 17.66; C82 5.36 10.79 17.37; H83 5.19 10.96 16.30; H84 5.18 11.73 17.90; H85 4.66 10.03 17.71; C86 8.64 12.17 17.91; H87 9.72 12.08 18.00; H88 8.23 12.32 18.92; H89 8.38 13.05 17.32; C90 8.57 8.59 18.53; H91 8.22 8.37 19.54; H92 8.50 7.68 17.93; H93 9.61 8.92 18.56", "the path's end": "Si42 6.89 9.45 13.70; Si47 9.58 12.14 13.74; Si54 10.35 8.68 14.94; Si55 8.64 10.38 15.00; H79 8.18 13.40 16.89; In81 7.76 10.68 17.42; C82 5.61 10.89 17.67; H83 5.12 10.99 16.70; H84 5.37 11.77 18.28; H85 5.22 10.01 18.17; C86 8.24 13.73 17.93; H87 9.21 13.45 18.35; H88 7.43 13.30 18.52; H89 8.14 14.81 17.94; C90 9.13 10.38 19.06; H91 8.72 10.76 20.00; H92 9.33 9.31 19.17; H93 10.08 10.88 18.86"}, "run_times": ["search for the step's paths with the learned potential PET-MAD and D3(BJ) (93 atoms): 1,762 s on 16 vCPUs (Intel Xeon).", "first guesses at the step's saddles with the learned potential PET-MAD and D3(BJ) (93 atoms): 232 s on 16 vCPUs (AMD EPYC).", "searches for saddles and their ends with a learned potential, and not DFT, 3 runs (93 atoms): 18 to 47 s each on one shared H100.", "turning groups about their bonds, with no energies: 2 s on 4 vCPUs (AMD EPYC).", "relaxations with a learned potential, and not DFT, 2 runs (88 to 93 atoms): 11 to 16 s each on one shared H100.", "checks of the proposed structures with the learned potential PET-MAD and D3(BJ), 2 runs (93 atoms): 23 to 69 s each on 8 vCPUs (AMD EPYC).", "r²SCAN+rVV10 relaxation in our DFT code, with the learned potential PET-MAD choosing the steps, 9 runs (80 to 93 atoms): 26 to 145 s each on 16 vCPUs (AMD EPYC, AMD EPYC 9755, Intel Xeon).", "r²SCAN+rVV10 single point in our DFT code, with a search for lower electronic states, 12 runs (80 to 93 atoms): 51 to 164 s each on 16 vCPUs (AMD EPYC, Intel Xeon).", "r²SCAN+rVV10 relaxation of a molecule in our DFT code, with the learned potential PET-MAD choosing the steps, 3 runs (5 to 13 atoms): 12 to 25 s each on 8 vCPUs (AMD EPYC, AMD EPYC 9755).", "r²SCAN+rVV10 single point of a molecule in our DFT code, with a search for lower electronic states, 3 runs (5 to 13 atoms): 13 to 41 s each on 8 vCPUs (AMD EPYC, AMD EPYC 9755).", "r²SCAN+rVV10 search for saddles and their ends in our DFT code, with the learned potential PET-MAD choosing the steps (93 atoms): 827 s on 16 vCPUs (Intel Xeon).", "search for the lowest product with the learned potential PET-MAD and D3(BJ) (93 atoms): 249 s on 16 vCPUs (AMD EPYC).", "rev-vdW-DF2 single point of a molecule in our DFT code, with a search for lower electronic states, 2 runs (5 to 13 atoms): 26 to 30 s each on 8 vCPUs (AMD EPYC, AMD EPYC 9755).", "RPBE single point of a molecule in our DFT code, with a search for lower electronic states, 2 runs (5 to 13 atoms): 18 s each on 8 vCPUs (AMD EPYC, AMD EPYC 9755).", "HSE06-D3(BJ) single point of a molecule in our DFT code, with a search for lower electronic states, 2 runs (5 to 13 atoms): 26 to 39 s each on 8 vCPUs (AMD EPYC, AMD EPYC 9755).", "ωB97M-V single point of a molecule in our DFT code, with a search for lower electronic states, 2 runs (5 to 13 atoms): 91 to 93 s each on 8 vCPUs (AMD EPYC, AMD EPYC 9755).", "rev-vdW-DF2 single point in our DFT code, with a search for lower electronic states (80 atoms): 31 s on 16 vCPUs (AMD EPYC).", "RPBE single point in our DFT code, with a search for lower electronic states (80 atoms): 25 s on 16 vCPUs (AMD EPYC).", "HSE06-D3(BJ) single point in our DFT code, with a search for lower electronic states (80 atoms): 15 s on one H200.", "ωB97M-V single point in our DFT code, with a search for lower electronic states (80 atoms): 31 s on one H200.", "rev-vdW-DF2 single points on 4 structures in our DFT code, with a search for lower electronic states (93 atoms): 151 s on 16 vCPUs (AMD EPYC).", "RPBE single points on 4 structures in our DFT code, with a search for lower electronic states (93 atoms): 159 s on 16 vCPUs (AMD EPYC).", "HSE06-D3(BJ) single points on 4 structures in our DFT code, with a search for lower electronic states (93 atoms): 1,333 s on 16 vCPUs (AMD EPYC).", "ωB97M-V single points on 4 structures in our DFT code, with a search for lower electronic states (93 atoms): 6,979 s on 16 vCPUs (Intel Xeon).", "r²SCAN+rVV10 force constants by finite differences in our DFT code, 5 runs (80 to 93 atoms): 186 to 1,562 s each on 16 vCPUs (AMD EPYC, Intel Xeon).", "r²SCAN+rVV10 force constants by finite differences in our DFT code, 2 runs (5 to 13 atoms): 146 to 418 s each on 8 vCPUs (AMD EPYC, AMD EPYC 9755).", "single points of a molecule or a capped cluster in HSE06-D3(BJ), ωB97M-V, r²SCAN+rVV10, in a triple-zeta basis, in our DFT code, 7 runs (5 to 27 atoms): 4 to 48 s each on 8 vCPUs (AMD EPYC, Intel Xeon).", "CCSD(T) of a molecule or a capped cluster in a triple-zeta basis, with MP2 in a quadruple-zeta one, in our DFT code, 3 runs (5 to 14 atoms): 8 to 46 s each on 8 vCPUs (AMD EPYC, Intel Xeon).", "CCSD(T) of a molecule or a capped cluster in a triple-zeta basis, with MP2 in a quadruple-zeta one, in our DFT code, 4 runs (22 to 27 atoms): 206 to 239 s each on 16 vCPUs (AMD EPYC, Intel Xeon)."]}